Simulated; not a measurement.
{"formula": "Cu2As", "space_group": "P4/nmm", "property": "electron–phonon coupling and superconductivity", "method": {"name": "Harmonic phonons and their coupling to the electrons by linear response in r²SCAN, without spin–orbit coupling, and then the isotropic Eliashberg equations, with an assumed μ* of 0.13, the conventional value (arXiv:cond-mat/9604124), which we take at the phonons' root mean square energy", "program": "dft", "known_error": "In our tests on 39 superconductors it gave 0.3 to 5.5 times the measured transition temperature, and typically 1.3 times, on 20 its λ was typically 1.5 times the value inferred from experiment, and a few metals that hardly superconduct, or don't, got transitions of up to 12 K."}, "notes": ["The mesh of phonons stands for a supercell 11 Å wide. The electrons' smearing of 0.4 eV, with which the phonons were calculated, can hide a weak charge-density wave. For the sums over the Fermi surface, the phonons and their coupling were interpolated onto a much denser mesh.", "With an eighth of the points on the mesh for the Fermi surface, λ comes out within 1%, and the transition within 0.1 K. The full mesh's density of states is within 3% of the converged one. The phonons' own mesh wasn't refined. At q = (0.5, 0, 0), q = (0.5, 0, 0.5), q = (0.5, 0.5, 0) and q = (0.5, 0.5, 0.5) in the reciprocal axes of the cell that is given, where a distortion would double the primitive cell, the phonons are merely interpolated, so an instability there could be missed.", "Our own script gets the gap at 0 K, which is Δ and not 2Δ, from the isotropic transition by Mitrović's fit, the coherence length from that gap, and the penetration depth from λ and the plasma energy, as means over directions for a crystal without defects."], "caution": "Some of these results are doubtful; see the notes after them.", "values": {"electron_phonon_coupling_lambda": 0.42, "lambda_by_the_element_that_moves": {"Cu": 0.29, "As": 0.13}, "three_lowest_branches_share_of_lambda_percent": 34, "most_strongly_coupled_share_of_the_zone_that_gives_half_of_lambda_percent": 42, "superconducting_temperature_K": 0.31, "superconducting_temperature_at_other_mu_star_K": {"0.10": 0.66, "0.16": 0.11}, "superconducting_temperature_anisotropic_K": 0.32, "superconducting_temperature_by_mcmillans_formula_K": 0.37, "superconducting_temperature_by_allen_and_dynes_formula_K": 0.37, "superconducting_gap_meV": 0.047, "london_penetration_depth_nm": 37, "coherence_length_nm": 2600, "sommerfeld_coefficient_with_phonon_enhancement_mJ_per_K2_per_mol_of_formula_units": 3.2, "states_of_both_spins_at_fermi_level_per_eV_per_atom": 0.32, "plasma_energy_eV": 6.3, "root_mean_square_fermi_speed_1e6_m_per_s": 0.82, "coupling_weighted_logarithmic_mean_phonon_energy_meV": 11, "coupling_weighted_root_mean_square_phonon_energy_meV": 14, "lambda_times_mean_square_phonon_energy_meV2": 85, "phonon_energy_below_which_half_of_lambda_lies_meV": 12, "highest_phonon_energy_meV": 29}, "structure": {"origin_choice": 2, "cell": {"a": 3.785, "c": 5.855}, "sites": [["Cu", "2a", 0.75, 0.25, 0], ["Cu", "2c", 0.25, 0.25, 0.3007], ["As", "2c", 0.25, 0.25, 0.7145]], "relaxed_in": "r²SCAN", "starting_structure": "a measured one from the Crystallography Open Database"}, "ground_state": {"method": "r²SCAN", "program": "dft", "energy_above_hull_meV_per_atom": 16, "magnetic_order": "none"}, "notes_on_the_results": {"notes": ["The anisotropic transition temperature is from equations that let the gap vary over the Fermi surface, and follow the density of states away from the Fermi level. At a quarter of that temperature, the middle 90% of the states at the Fermi level have gaps of 0.041 to 0.057 meV, a spread of 33% of their mean. With a transition under 1 K, that spread is unsure, and isn't among the values."]}, "run_times": {"this_property": ["r²SCAN single point, 2 runs (6 atoms): 6 s (100 k-points) and 13 s (972 k-points) on 4 vCPUs.", "r²SCAN relaxation (6 atoms, 490 k-points, 4 steps): 12 s on 4 vCPUs (AMD EPYC).", "r²SCAN DFPT electron–phonon coupling with its ground state, Boltzmann resistivity and Eliashberg equations (6 atoms, 486 k-points, 18-point q-mesh, 9,216-point fine k- and q-mesh): 13 min on 60 vCPUs (Intel Xeon).", "Together these used 13 vCPU-hours."]}}